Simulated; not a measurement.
{"fragment": "OSiO", "formula": "SiO2", "face": "Al₃Ta(110)", "about": "Part of a survey of atoms and small clusters of C, B, Si and P, some with N or O, which a precursor or co-reactant might leave in the thermal atomic layer deposition of Al3Ta on itself. The slab was cut from the crystal at rev-vdW-DF2's lattice (a = 3.846, c = 8.550 Å), and is 8.1 Å thick, with its lowest 57% of atoms held and Al outermost. In rev-vdW-DF2 it had the lowest surface energy of 23 endings of 9 low-index faces that aren't polar, each in its smallest cell, at chemical potentials midway between those of the film's equilibria with its two neighbouring solids. In rev-vdW-DF2's tests of this slab with Cl, CO and an adatom, a finer k-mesh than the energies' moved an energy of adsorption by up to 0.01 eV (0.7%), a wider cell (where the site was the same) by 0.01 eV (0.6%), and more held layers by 0.04 eV (2.3%), where the percentages are of those energies' mean size.", "method": "Plane-wave PAW DFT. rev-vdW-DF2 made the structures and vibrations, from starts that learned potentials proposed, and r²SCAN+rVV10, optB88-vdW and RPBE are single points on those structures. optB88-vdW is close kin to rev-vdW-DF2, so their agreement shows little, and RPBE has no dispersion, so it binds large fragments too weakly. A star marks what is adsorbed. Each fragment is alone in its cell on a clean face, where a film that grows is crowded and rough. Energies are electronic, with no zero-point energy unless they say so. The slab is Al66Ta18, with its lowest 48 atoms held, in a cell of 1.40 nm² by 22.5 Å, with a dipole correction. Its k-mesh is 2×2 shifted for structures and 3×3 for energies, which are extrapolated from a Gaussian smearing of 0.2 eV. Each energy had a search for lower electronic states. rev-vdW-DF2's also tested for a magnet, and the other methods have spin only where it found one. Free molecules and solids were relaxed in rev-vdW-DF2 too, in cells and meshes of their own, and each method has one cutoff for them and the slab. Atoms count as bonded within 1.22 times the sum of their covalent radii plus 0.1 Å, and hollows of different stacking aren't told apart. Wavenumbers are with the slab held still, so by the reduced mass the stretch of a bond to one of its atoms is too low, by up to about half where that atom is much the lighter.", "search": "The learned potential PET-MAD relaxed 112 starts, which were made by docking it at random sites. It then tried 64 changes to the lowest. Another learned potential relaxed 144 more starts. DFT relaxed 3 of the proposed structures.", "known_errors": ["Against 9 binding energies of H, O and small molecules on Ru, Rh and Ir, derived from measurements, the mean absolute error was 0.33 eV (29% of the mean size) in rev-vdW-DF2, 0.49 (43%) in r²SCAN+rVV10, 0.33 (29%) in optB88-vdW and 0.29 (25%) in RPBE. In rev-vdW-DF2, all of them were too strong. RPBE's error is mostly that of NH₃ and two alkanes, which it binds too weakly or not at all. In rev-vdW-DF2, 7 differences between them of over 0.2 eV (0.61 on average) were 25% off, and 100% had the right sign. So rev-vdW-DF2 missed our pass mark (0.2 eV and 25%, with differences under 50% off and 85% right in sign). Trends between faces are barely tested. No measured case had a halogen, a precursor or a large ligand, or was on Mo or a compound.", "No measured case had B, Si, P, a bare cluster or a C–C scission, and the error in an energy of formation grows with each atom.", "A random 75 early fragments were searched again, about three times as hard and from another seed. In rev-vdW-DF2 that found a state over 0.1 eV lower (3% of a mean formation energy) in 6 of them, by at most 0.8 eV. The larger ones among them had had about 50 to 65 starts on PET-MAD, where later ones have 112."], "formation_energy_eV": {"reaction": "2 H2O(g) + SiH4(g) → OSiO* + 4 H2(g)", "rev-vdW-DF2": -3.07, "r²SCAN+rVV10": -3.13, "optB88-vdW": -3.2, "RPBE": -2.26, "range": "0.94 eV, 32% of their mean size (0.13 eV without RPBE)", "signs": "agree"}, "in_rev-vdW-DF2": {"bonded": "O to 1 Al (×2); Si to 3 Al and 1 Ta", "bonds_to_the_slab_Å": {"O1–Al(s)": [1.83], "Si2–Ta(s)": [2.52], "Si2–Al(s)": [2.57, 2.58, 2.95], "O3–Al(s)": [1.83]}, "own_bonds_Å": {"O1–Si2": 1.63, "Si2–O3": 1.63}, "bader_charge_e": -1.86, "bader_charges_e": {"O1": -1.66, "Si2": 1.45, "O3": -1.66}, "work_function_eV": {"clean": 4.01, "with_it": 4.42}, "d_band_centre_of_the_bonded_atoms_when_clean_eV": 0.47, "largest_move_of_a_slab_atom_Å": 0.32, "poses_and_their_eV_above_it_on_the_structures_mesh": [["O to 1 Al (×2); Si to 3 Al and 1 Ta", 0.0], ["O to 1 Al (×2); Si to 4 Al and 1 Ta", 0.24], ["O to 2 Al (×2); Si to 3 Al and 1 Ta", 0.32]], "structure_Å": "O1 0.00 0.00 1.80; Si2 0.48 1.40 1.12; O3 -0.01 2.80 1.80; Al(s) -0.12 -0.94 0.24; Ta(s) 1.33 1.40 -1.25; Al(s) -1.41 1.40 -1.14; Al(s) -0.12 3.74 0.24"}, "run_times": ["a search for a fragment's poses with the learned potential PET-MAD (87 atoms): 418 s on 16 vCPUs (AMD EPYC).", "relaxations with a learned potential, and not DFT (87 atoms): 14 s on one shared H100.", "rev-vdW-DF2 relaxation of a slab, 4 runs (84 to 87 atoms): 35 to 128 s each on 16 vCPUs (AMD EPYC, Intel Xeon).", "rev-vdW-DF2 single point on a slab, with a search for lower electronic states, 3 runs (84 to 87 atoms): 15 to 220 s each on 16 vCPUs (AMD EPYC).", "r²SCAN+rVV10 single point on a slab, with a search for lower electronic states, 2 runs (84 to 87 atoms): 89 to 109 s each on 16 vCPUs (AMD EPYC).", "optB88-vdW single point on a slab, with a search for lower electronic states, 2 runs (84 to 87 atoms): 43 to 58 s each on 16 vCPUs (AMD EPYC).", "RPBE single point on a slab, with a search for lower electronic states, 2 runs (84 to 87 atoms): 25 to 38 s each on 16 vCPUs (AMD EPYC).", "rev-vdW-DF2 force constants of an adsorbate by finite differences in the DFT code (87 atoms): 606 s on 16 vCPUs (AMD EPYC)."]}